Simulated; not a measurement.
{"formula": "Sr3CaNi", "space_group": "Pm-3m", "property": "plasma frequency and Fermi velocity", "method": {"name": "r²SCAN", "program": "The DFT code and BoltzTraP2 26.3.1", "known_error": "In our tests on 28 metals, its plasma frequencies missed the measured ones by 13% in the median and were mostly too high, most of all in the magnets Fe and FeSn, at 1.7 and 2.6 times the measured."}, "notes": ["BoltzTraP2 interpolated the bands from 280 irreducible k-points. The sums over the Fermi surface are at 300 K, without spin–orbit coupling. The plasma frequency is Drude's, unscreened. All electrons are taken to have one mean free path λ, which isn't calculated. Correlations that make electrons heavier are left out."], "structure": {"cell": {"a": 5.933}, "sites": [["Sr", "3c", 0, 0.5, 0.5], ["Ca", "1a", 0, 0, 0], ["Ni", "1b", 0.5, 0.5, 0.5]], "relaxed_in": "r²SCAN", "starting_structure": "a calculated one from the Alexandria database"}, "values": {"plasma_frequency_eV": 3.0, "rms_fermi_velocity_1e5_m_per_s": 4.62, "resistivity_times_mean_free_path_1e-16_ohm_m2": 27.1}, "ground_state": {"method": "r²SCAN", "program": "dft", "energy_above_hull_meV_per_atom": 100, "magnetic_order": "none"}, "notes_on_the_results": {"notes": ["On their own k-mesh, these sums have 0.67 states per eV and atom at the Fermi level."]}, "run_times": {"this_property": ["r²SCAN single point with band energies, 3 runs (5 atoms, 256 k-points): from 14 s (bands at 56 k-points) to 21 s (bands at 110 k-points) on 4 vCPUs (Intel Xeon), summing to 50 s.", "r²SCAN single point with band energies, 4 runs (5 atoms, 256 k-points): from 8 s (bands at 280 k-points) to 13 s (bands at 320 k-points) on 16 vCPUs (Intel Xeon), summing to 44 s.", "BoltzTraP2, band interpolation and Boltzmann transport, 4 runs (5 atoms, 6 bands): from 3 s (56 irreducible k-points) to 4 s (280 irreducible k-points) on 4 vCPUs (Intel Xeon), summing to 14 s.", "Together these used 16 vCPU-minutes."]}}